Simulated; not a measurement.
{"formula": "LiMnCl4", "space_group": "P-1", "property": "band gap", "method": {"name": "HSE06, without phonons or spin–orbit coupling", "program": "dft", "known_error": "In our tests on 44 magnetic insulators of 3d metals, HSE06 missed the measured gap, mostly an edge of absorption, by 0.7 eV on average, and was usually too wide."}, "notes": ["Whether the gap is direct is judged in the zone of the magnetic cell, which is twice as large as the crystal's primitive cell and folds its bands.", "The remaining notes are on the crystal's structure and ground state.", "r²SCAN+U+rVV10 can choose the wrong magnetic order, or give one to a crystal that really has none."], "values": {"band_gap_eV": 2.39, "gap_type": "indirect", "least_direct_gap_eV": 2.46, "sizes_of_the_largest_moments_within_atomic_spheres_μB": {"Mn": 3.74}}, "structure": {"cell": {"a": 3.629, "b": 6.115, "c": 6.017, "alpha": 100.92, "beta": 102.27, "gamma": 92.24}, "sites": [["Li", "1a", 0, 0, 0], ["Mn", "1e", 0.5, 0.5, 0], ["Cl", "2i", 0.1462, 0.3829, 0.24], ["Cl", "2i", 0.408, 0.1495, 0.7713]], "relaxed_in": "r²SCAN+U+rVV10 (U = 1.7 eV on Mn)", "starting_structure": "a calculated one from the Alexandria database"}, "ground_state": {"method": "r²SCAN+U+rVV10", "program": "dft", "energy_above_hull_meV_per_atom": 0, "band_gap_eV": 1.3, "magnetic_order": "antiferromagnetic"}, "run_times": {"this_property": ["HSE06 single point with band energies (12 atoms, 36 k-points, bands at 8 k-points, spin-polarised): 29 s on 16 vCPUs (AMD EPYC)."]}}